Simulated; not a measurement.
{"formula": "AgAl(SeO3)2", "space_group": "Pna2_1", "property": "relaxed structure and formation energy", "method": {"name": "r²SCAN", "program": "dft", "known_error": "On oxides and halides in our tests, it missed measured formation enthalpies by 0.07 eV per atom and volumes by 1% on average. Its competing phases and elements may have used any of our builds. Put on one zero, their energies agreed within 0.13 meV per atom in nine of ten, but about one magnetic run in fifty ended in another state."}, "notes": ["A learned potential took the relaxation's first steps, and DFT finished it. No distortion of lower symmetry was looked for, except any that an order of spins or orbitals brings, so the crystal may be unstable against one.", "The hull is built from a list of measured and predicted phases of these elements, in the same method. Most of those were relaxed by a learned potential and then loosely by DFT, which in a few left the potential's cell as it was.", "In our tests the cohesive energies of 22 transition metals missed by 0.4 eV per atom on average, and a compound carries its elements' errors in proportion.", "A label such as Se1 counts that element's sites, in the structure's order.", "The formation energy is relative to fcc Ag, fcc Al, trigonal Se and O₂ molecules.", "Our list of phases has no other structure of this formula, so none was compared.", "r²SCAN puts Cu's and Ag's filled d levels too high, so such a compound's gap is typically 0.8 to 1.5 eV too narrow, and can close."], "structure": {"cell": {"a": 13.687, "b": 5.151, "c": 7.535}, "sites": [["Ag", "4a", 0.12, 0.1153, 0], ["Al", "4a", 0.126, 0.7883, 0.4899], ["Se", "4a", 0.0332, 0.3024, 0.6807], ["Se", "4a", 0.2166, 0.2702, 0.3017], ["O", "4a", 0.0176, 0.58, 0.5612], ["O", "4a", 0.0405, 0.0804, 0.5113], ["O", "4a", 0.0838, 0.7555, 0.2461], ["O", "4a", 0.1666, 0.8236, 0.7337], ["O", "4a", 0.211, 0.4936, 0.4714], ["O", "4a", 0.2326, 0.9925, 0.4172]], "relaxed_in": "r²SCAN", "before_relaxation": {"source": "a guess, made by putting other elements into another crystal's structure, and relaxing or resizing it with learned potentials", "space_group": "Pna2_1", "cell": {"a": 13.683, "b": 5.137, "c": 7.531}, "sites": [["Ag", "4a", 0.1215, 0.1359, 0], ["Al", "4a", 0.1261, 0.7844, 0.4933], ["Se", "4a", 0.0322, 0.2971, 0.6838], ["Se", "4a", 0.2171, 0.2662, 0.3057], ["O", "4a", 0.0179, 0.5765, 0.5646], ["O", "4a", 0.0398, 0.0755, 0.514], ["O", "4a", 0.0853, 0.7539, 0.2487], ["O", "4a", 0.1662, 0.822, 0.7379], ["O", "4a", 0.2103, 0.4878, 0.477], ["O", "4a", 0.2335, 0.9869, 0.4209]]}}, "values": {"formation_energy_eV_per_atom": -1.377, "energy_above_hull_meV_per_atom": 0, "cohesive_energy_eV_per_atom": 4.23, "band_gap_eV": 3.65, "gap_is_direct": false, "least_direct_gap_eV": 3.89, "density_g_per_cm3": 4.86, "volume_Å3_per_atom": 13.28, "magnetic_order": "none", "dimensions_of_bonding": 3, "is_polar": true, "nearest_neighbours_Å": {"Se–O": 1.69, "Al–O": 1.88, "Ag–O": 2.41}, "neighbours": {"Ag": "6 O at 2.41 to 2.87 Å and 2 Se at 2.75 and 2.85 Å [2 more Se at 3.22 to 3.30 Å]", "Al": "6 O at 1.88 to 1.93 Å [AlO₆ octahedron, angles 87 to 93°]", "Se1 and Se2": "3 O at 1.69 to 1.72 Å and 1 Ag at 2.75 to 2.85 Å", "O1, O2, O3, O4 and O5": "1 Se at 1.70 to 1.72 Å, 1 Al at 1.91 to 1.93 Å (Se–O–Al 122 to 128°) and 1 Ag at 2.41 to 2.67 Å", "O6": "1 Se at 1.69 Å, 1 Al at 1.88 Å (Se–O–Al 122°) and 1 Ag at 2.87 Å"}, "shortest_distances_of_other_pairs_Å": {"Ag–Al": 3.4}, "lowest_mixture_of_other_formulas": [{"formula": "Al2(SeO3)3", "space_group": "P6_3/m", "share_of_atoms": 0.7, "formation_energy_eV_per_atom": -1.692, "structure_is_by_analogy": true}, {"formula": "Ag2SeO3", "space_group": "P2_1/c", "share_of_atoms": 0.3, "formation_energy_eV_per_atom": -0.561, "structure_is_from": "the Materials Project"}], "energy_above_that_mixture_meV_per_atom": -24}, "notes_on_the_results": {"notes": ["Through its 6 O, Ag shares edges with 2 Al and 2 Se, and corners with 2 Al and 2 Se. Through its 6 O, Al shares edges with 2 Ag, and corners with 2 Ag and 6 Se. Through its 3 O, each Se shares an edge with 1 Ag, and corners with 1 Ag and 3 Al.", "The relaxed crystal is itself among the listed phases, one built by analogy with a form of AgFeSe₂O₆.", "No moments survive from a start with parallel spins.", "The band gap is indirect, from a point near k = (0.5, 0.5, 0.26) to Γ. The least direct gap lies at Γ. Here k is in the reciprocal axes of the conventional cell."]}, "run_times": {"relaxation_and_ground_state": ["The learned potential PET-MAD, first guess at the structure, which DFT may not use (40 atoms): 15 s on 4 vCPUs (Intel Xeon).", "r²SCAN single point, 2 runs (40 atoms): 23 s (24 k-points, spin-polarised) and 26 s (105 k-points) on 16 vCPUs (AMD EPYC).", "r²SCAN relaxation (40 atoms, 24 k-points, 8 steps): 29 s on 16 vCPUs (AMD EPYC).", "r²SCAN single point with band energies, 2 runs (40 atoms, 24 k-points): 14 s (bands at 11 k-points) and 28 s (bands at 43 k-points) on 16 vCPUs (AMD EPYC).", "Together these used 33 vCPU-minutes."]}}